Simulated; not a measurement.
{"formula": "Zr6MoIr5", "space_group": "Cmmm", "property": "orbital make-up of the electronic states", "method": {"name": "r²SCAN, with Löwdin's projections of the states", "program": "our DFT code", "known_error": "In our tests on 61 crystals, our DFT code and VASP agreed within 0.05 eV on a centre and 1 point on a share nine times in ten, but another choice of orbitals often changes a share by 10 to 60% of itself, and typically moves a centre by 0.1 eV, or by 0.3 for an early metal's d and 0.7 for a metal's p."}, "notes": ["Our DFT code projects the states on free atoms' orbitals, made orthogonal by Löwdin's method, and our own script averages over energy, so counts and shares are approximate.", "A shell's centre is the mean energy of the middle 80% of its filled states, over all its element's atoms, and its marks are the means around their 10% and 90% points. Its count includes its share of the bonds, so a formally empty shell has one too.", "Energies are from the Fermi level, and states are counted down to −12 eV, or −17 for Zr 4d and Mo 4d. A shell may have gaps between its marks, so its centre is a mean and needn't be a level. Weight in a distant band can pull a mark far out, and the centre too.", "Densities of states are of both spins, and are converged to about 5%, except beside narrow peaks and in dips. Those at the Fermi level are averaged over about 0.1 eV, so beside a steep edge they take in its tail.", "The rest of the states lies in shells that aren't named, such as most elements' outer s, or in no orbital, as between the atoms. Most metals' empty p shells aren't projected on, so their neighbours' counts and shares take in part of that weight.", "These states are calculated without spin–orbit coupling, which would split Ir 5d."], "values": {"filled_shells": {"Zr 4d": {"electrons_per_atom": 3.0, "centre_eV": -3.28, "lower_mark_eV": -5.4, "upper_mark_eV": -1.0}, "Mo 4d": {"electrons_per_atom": 5.5, "centre_eV": -1.96, "lower_mark_eV": -4.2, "upper_mark_eV": -1.1}, "Ir 5d": {"electrons_per_atom": 8.0, "centre_eV": -3.55, "lower_mark_eV": -4.9, "upper_mark_eV": -1.7}}, "states_at_the_fermi_level_per_eV_per_atom": 0.55, "mean_states_per_eV_per_atom_in_ranges_from_the_fermi_level": {"−1.5 to 0 eV": 0.56, "−0.3 to 0 eV": 0.52, "0 to 0.3 eV": 0.7, "0 to 1.5 eV": 1.08}, "shares_at_the_fermi_level_percent": {"Zr 4d": 43, "Ir 5d": 38, "Mo 4d": 4, "the rest": 15}, "states_at_the_fermi_level_per_eV_per_atom_of_its_element": {"Zr 4d": 0.48, "Mo 4d": 0.24, "Ir 5d": 0.51}}, "structure": {"cell": {"a": 4.617, "b": 13.853, "c": 6.699}, "sites": [["Zr", "4k", 0, 0, 0.25], ["Zr", "8n", 0, 0.3335, 0.251], ["Mo", "2b", 0.5, 0, 0], ["Ir", "2c", 0.5, 0, 0.5], ["Ir", "4i", 0, 0.1674, 0], ["Ir", "4j", 0, 0.1679, 0.5]], "relaxed_in": "r²SCAN", "starting_structure": "a calculated one from the Alexandria database"}, "ground_state": {"method": "r²SCAN", "program": "our DFT code", "energy_above_hull_meV_per_atom": 43, "magnetic_order": "none"}, "notes_on_the_results": {"notes": ["Within 1.5 eV of the Fermi level the density of states, per eV and atom and averaged over about 0.1 eV, is highest (1.32) at +1.10 eV. Within 1.5 eV of the Fermi level it is lowest (0.33) at −0.55 eV."]}, "run_times": {"this_property": ["Our DFT code, r²SCAN single point with density of states (12 atoms, 384 k-points, 2,250-point k-mesh for the density of states): 51 s on 16 vCPUs (AMD EPYC)."]}}